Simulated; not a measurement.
{"material": "amorphous Sb₄₄Ge₂₁Se₂₄Te₁₁", "family": "selector and phase-change alloys", "design": {"base": "Sb", "second": "Te", "second_percent": 11, "third": "Ge", "third_percent": 21, "fourth": "Se", "fourth_percent": 24}, "nominal_atomic_percent": {"Ge": 21.0, "Sb": 44.0, "Se": 24.0, "Te": 11.0}, "method": "One cell of this glass, which learned potentials quenched from the melt and DFT then relaxed. One cell's values scatter about the glass's. The melts were cooled under a load, which was chosen to bring six trial glasses near their measured densities. So fast a quench leaves more disorder than a real glass has, and the composition may really crystallise or unmix. The cells were relaxed in r²SCAN+rVV10 at one k-point, without spin, first by VASP and then more tightly by our DFT code, which moved this cell's atoms by up to 0.08 Å. The density, the neighbours, the spectrum and HSE06's levels are our DFT code's, of the cells as it left them. The moduli, the formation energy and any dielectric constant are VASP's, of the cells as VASP had left them. A cell counts as relaxed if no force is over 0.15 eV/Å. A learned potential proposes how the ions follow a strain or a field, and directions in which it slides are pinned. That can leave one cell's modulus a fifth too high. The moduli are Voigt's averages, an upper bound. Neighbours are counted within 0.4 Å of the sum of their covalent radii but not across four-membered rings, and their means are over the atoms. The mean bond length averages each kind of bond's median. The formation energy is from the elements' crystals and molecules, whose runs had their own cutoff and k-meshes, with no correction. The electrons' responses are plain r²SCAN's. The spectrum is our DFT code's, of independent electrons on a 2×2×2 mesh, with the empty bands raised by HSE06's shift. Tauc's line is fitted where α is 100,000 to 400,000 per cm. The index is at 1550 nm, from that spectrum alone. The index leaves out the defects' absorption, below the Tauc gap or under 0.25 eV in r²SCAN. A nearly gapless cell's index can be a fifth from the others'. In plain r²SCAN this cell's gap is 0.34 eV at Γ, but 0.02 eV on the spectrum's mesh, so a gap at Γ overstates its band gap.", "check_against_measurements": {"summary": "Against measurements on chalcogenide films and glasses, this method's mean error, and its root-mean-square error in a change, were: density 3% low and 4% (32 cases, and 1 with no value); Young's modulus 14% low and 20% (32 cases); index 7% high and 11% (18 cases); dielectric constant κ 4% high and 24% (8 cases, and 2 with no value); Tauc gap 22% low and 29% (27 cases). Over amorphous materials of all sorts, they were 1% high and 2% for 50 bond lengths, and 1% high and 13% for 53 coordination numbers. Between like materials the Tauc gap did no better than predicting no change. There were too few cases to judge dielectric constant κ. No formation energy or thermal conductivity was compared. The check didn't have our DFT code's relaxation, spectra and levels, so the errors with those are untested.", "properties": {"density": {"bar": "met", "least_change_taken_as_resolved": "10%"}, "Young's modulus": {"bar": "missed, with an error in a change of 20%, against a bar of 13% and 44% for predicting no change", "least_change_taken_as_resolved": "22%"}, "refractive index": {"bar": "missed, with an error in a change of 11%, against a bar of 3.5% and 22% for predicting no change", "least_change_taken_as_resolved": "13%"}, "mean bond length": {"bar": "missed, with an error in a change of 2.7% among films, against a bar of 2% and 22% for predicting no change", "least_change_taken_as_resolved": "4%"}, "mean coordination number": {"bar": "missed, with an error in a change of 13% (15% among films), against a bar of 10% and 69% for predicting no change", "least_change_taken_as_resolved": "17%"}}, "failed": {"Tauc gap, between like materials": "an error in a change of 29%, against a bar of 9% and 24% for predicting no change"}}, "atoms_in_the_cell": {"Ge": 21, "Sb": 44, "Se": 24, "Te": 11}, "density_g_per_cm3": 5.575, "youngs_modulus_gpa": null, "mean_coordination": 2.86, "mean_bond_length_angstrom": 2.684, "formation_energy_ev_per_atom": -0.006, "refractive_index": 4.421, "tauc_gap_ev": 0.5, "bulk_modulus_gpa": null, "shear_modulus_gpa": null, "hse06_gap_between_levels_at_gamma_ev": 0.498, "failures": ["It gave no response to a field. As VASP had left it, its gap in r²SCAN is under 0.25 eV, which is too narrow for a finite field."], "structure_from_the_learned_potential": {"cubic_cell_side_angstrom": 14.396, "positions_angstrom": {"Ge": [[12.017, 3.847, 4.109], [12.031, 8.046, 11.123], [0.081, 13.214, 11.385], [10.947, 11.332, 4.81], [7.038, 7.453, 14.315], [8.308, 0.615, 4.34], [6.049, 11.977, 0.784], [13.76, 5.339, 1.541], [8.884, 9.199, 10.993], [7.784, 1.956, 6.293], [3.893, 1.083, 0.767], [8.66, 9.454, 3.212], [7.006, 1.415, 2.42], [8.753, 0.69, 11.151], [14.35, 7.71, 1.078], [1.472, 2.895, 7.29], [7.106, 13.649, 13.699], [8.13, 0.471, 8.195], [10.706, 0.535, 4.727], [1.757, 13.86, 8.403], [9.418, 1.777, 13.274]], "Sb": [[4.8, 7.742, 10.2], [5.125, 13.911, 2.503], [12.831, 10.59, 11.026], [1.878, 10.61, 2.927], [11.495, 11.751, 13.272], [5.712, 3.396, 3.836], [4.209, 10.906, 4.675], [3.287, 9.71, 0.556], [14.336, 2.777, 3.445], [7.427, 3.145, 14.347], [4.906, 6.917, 4.498], [1.32, 3.652, 10.887], [7.544, 12.303, 7.782], [3.521, 3.49, 8.935], [9.331, 3.834, 7.324], [0.926, 6.468, 10.459], [3.333, 3.336, 2.092], [7.988, 5.418, 12.631], [6.569, 8.561, 8.01], [0.156, 6.531, 6.069], [13.646, 11.223, 0.772], [9.08, 6.124, 5.635], [1.914, 11.455, 7.308], [11.584, 3.196, 12.62], [13.403, 11.185, 7.412], [3.533, 0.23, 10.291], [6.416, 5.999, 6.758], [14.154, 0.068, 4.597], [11.663, 2.504, 6.315], [13.888, 1.841, 0.63], [4.606, 11.916, 10.53], [10.459, 10.757, 9.374], [1.782, 4.345, 5.093], [6.027, 5.152, 10.591], [8.189, 5.364, 3.028], [0.808, 9.383, 13.533], [10.159, 3.372, 2.279], [11.258, 8.02, 8.537], [13.687, 2.849, 8.873], [5.455, 1.437, 13.024], [9.362, 7.544, 1.484], [3.986, 4.577, 12.594], [11.305, 5.145, 0.328], [1.566, 14.189, 0.407]], "Se": [[13.241, 10.663, 4.828], [12.072, 14.314, 2.867], [4.988, 12.72, 8.039], [12.474, 9.085, 1.715], [8.016, 12.844, 11.601], [10.247, 8.242, 12.684], [13.268, 6.353, 12.171], [13.906, 14.24, 9.128], [6.914, 1.597, 9.924], [13.216, 5.403, 8.069], [12.506, 14.07, 12.61], [1.784, 13.783, 3.166], [2.656, 6.853, 12.458], [2.144, 0.767, 6.443], [9.914, 4.517, 11.091], [9.182, 14.332, 0.376], [13.869, 8.787, 8.212], [8.484, 7.354, 9.462], [3.804, 8.747, 6.102], [3.972, 11.967, 13.803], [5.437, 2.211, 6.184], [10.27, 0.529, 9.315], [1.627, 0.74, 12.032], [10.884, 13.168, 6.351]], "Te": [[7.274, 12.714, 5.02], [0.944, 4.066, 14.154], [2.339, 10.321, 9.842], [4.84, 5.452, 0.852], [9.926, 11.645, 2.441], [1.732, 7.751, 3.049], [12.323, 6.403, 4.277], [6.684, 9.407, 12.446], [9.483, 9.373, 5.707], [3.18, 6.223, 8.166], [5.961, 9.254, 2.954]]}}, "structure_relaxed_by_dft": {"cubic_cell_side_angstrom": 14.475, "positions_angstrom": {"Ge": [[12.058, 3.827, 4.144], [12.184, 8.23, 11.133], [0.186, 13.433, 11.541], [10.99, 11.443, 4.803], [7.045, 7.407, 14.297], [8.263, 0.606, 4.415], [6.19, 12.022, 0.859], [13.84, 5.404, 1.435], [9.029, 9.215, 11.08], [7.795, 1.98, 6.382], [3.929, 1.001, 0.831], [8.725, 9.445, 3.176], [6.91, 1.418, 2.517], [8.76, 0.699, 11.227], [14.415, 7.817, 1.004], [1.452, 2.948, 7.291], [7.209, 13.716, 13.826], [8.159, 0.505, 8.284], [10.673, 0.522, 4.784], [1.78, 13.973, 8.438], [9.4, 1.81, 13.346]], "Sb": [[4.942, 7.9, 10.37], [5.134, 13.881, 2.562], [12.957, 10.794, 10.94], [1.88, 10.581, 3.036], [11.593, 11.862, 13.252], [5.63, 3.342, 3.983], [4.288, 11.006, 4.664], [3.253, 9.778, 0.621], [14.335, 2.654, 3.47], [7.434, 3.12, 0.102], [4.976, 7.033, 4.659], [1.296, 3.774, 10.904], [7.53, 12.413, 7.952], [3.538, 3.463, 8.937], [9.38, 3.858, 7.41], [1.024, 6.654, 10.625], [3.391, 3.297, 2.127], [7.957, 5.326, 12.706], [6.717, 8.589, 8.146], [0.223, 6.538, 5.982], [13.631, 11.298, 0.756], [9.175, 6.076, 5.635], [1.926, 11.609, 7.223], [11.56, 3.233, 12.655], [13.533, 11.262, 7.29], [3.601, 0.2, 10.332], [6.527, 6.037, 6.865], [14.146, 14.436, 4.612], [11.691, 2.483, 6.363], [13.948, 1.769, 0.679], [4.493, 11.902, 10.528], [10.496, 10.8, 9.43], [1.737, 4.267, 4.978], [5.977, 5.241, 10.681], [8.179, 5.305, 3.052], [0.819, 9.563, 13.616], [10.207, 3.379, 2.277], [11.324, 8.099, 8.562], [13.72, 2.965, 8.882], [5.536, 1.392, 13.2], [9.322, 7.472, 1.442], [3.987, 4.543, 12.709], [11.343, 5.163, 0.341], [1.571, 14.211, 0.468]], "Se": [[13.326, 10.921, 4.688], [12.039, 14.378, 2.914], [4.973, 12.863, 8.109], [12.499, 9.115, 1.654], [7.992, 12.928, 11.666], [10.442, 8.377, 12.772], [13.367, 6.483, 12.185], [14.063, 14.375, 9.256], [6.948, 1.661, 9.997], [13.303, 5.443, 7.988], [12.604, 14.229, 12.689], [1.731, 13.806, 3.172], [2.673, 6.836, 12.686], [2.072, 0.795, 6.442], [9.958, 4.604, 11.142], [9.345, 14.39, 0.315], [13.902, 8.831, 8.031], [8.636, 7.359, 9.574], [3.987, 8.899, 6.222], [4.077, 11.993, 13.985], [5.4, 2.105, 6.367], [10.305, 0.56, 9.397], [1.735, 0.9, 12.107], [10.96, 13.247, 6.403]], "Te": [[7.412, 12.708, 5.183], [0.886, 4.029, 14.138], [2.239, 10.369, 9.709], [4.918, 5.414, 0.805], [9.883, 11.708, 2.447], [1.727, 7.728, 3.025], [12.469, 6.384, 4.198], [6.77, 9.428, 12.435], [9.635, 9.377, 5.639], [3.247, 6.187, 8.242], [6.01, 9.31, 2.976]]}}, "structure_as_vasp_had_left_it": {"cubic_cell_side_angstrom": 14.48, "positions_angstrom": {"Ge": [[12.059, 3.845, 4.17], [12.181, 8.225, 11.143], [0.179, 13.43, 11.546], [11.009, 11.444, 4.8], [7.047, 7.405, 14.285], [8.261, 0.611, 4.415], [6.187, 12.031, 0.867], [13.88, 5.37, 1.479], [9.019, 9.225, 11.078], [7.792, 1.99, 6.384], [3.919, 1.006, 0.828], [8.743, 9.443, 3.171], [6.912, 1.425, 2.509], [8.775, 0.694, 11.235], [14.425, 7.792, 1.015], [1.444, 2.949, 7.28], [7.21, 13.721, 13.83], [8.155, 0.505, 8.286], [10.675, 0.521, 4.787], [1.785, 13.979, 8.442], [9.409, 1.81, 13.355]], "Sb": [[4.925, 7.9, 10.35], [5.125, 13.894, 2.571], [12.962, 10.793, 10.94], [1.882, 10.596, 3.047], [11.584, 11.856, 13.261], [5.622, 3.361, 3.971], [4.301, 11.035, 4.676], [3.255, 9.765, 0.632], [14.334, 2.676, 3.458], [7.433, 3.126, 0.091], [4.986, 7.042, 4.642], [1.295, 3.76, 10.903], [7.528, 12.409, 7.962], [3.538, 3.459, 8.932], [9.37, 3.874, 7.428], [0.997, 6.643, 10.604], [3.387, 3.333, 2.093], [7.95, 5.325, 12.687], [6.713, 8.597, 8.127], [0.252, 6.554, 5.991], [13.625, 11.284, 0.767], [9.165, 6.086, 5.633], [1.94, 11.606, 7.233], [11.576, 3.237, 12.673], [13.54, 11.272, 7.29], [3.605, 0.214, 10.344], [6.518, 6.03, 6.864], [14.148, 14.456, 4.621], [11.685, 2.485, 6.385], [13.941, 1.759, 0.669], [4.502, 11.913, 10.548], [10.499, 10.803, 9.424], [1.751, 4.271, 4.964], [5.974, 5.235, 10.643], [8.16, 5.287, 3.056], [0.816, 9.547, 13.628], [10.213, 3.372, 2.294], [11.321, 8.091, 8.561], [13.71, 2.949, 8.868], [5.528, 1.391, 13.194], [9.323, 7.455, 1.44], [3.981, 4.547, 12.686], [11.374, 5.167, 0.367], [1.565, 14.206, 0.464]], "Se": [[13.348, 10.936, 4.682], [12.046, 14.392, 2.914], [4.969, 12.877, 8.121], [12.503, 9.091, 1.661], [8.011, 12.924, 11.677], [10.431, 8.395, 12.78], [13.364, 6.484, 12.211], [14.066, 14.375, 9.255], [6.948, 1.651, 10.014], [13.37, 5.464, 8.044], [12.6, 14.227, 12.697], [1.722, 13.809, 3.173], [2.665, 6.839, 12.664], [2.078, 0.791, 6.439], [9.973, 4.608, 11.151], [9.345, 14.394, 0.325], [13.902, 8.832, 8.024], [8.635, 7.363, 9.576], [4.012, 8.909, 6.225], [4.071, 11.991, 14.001], [5.396, 2.127, 6.366], [10.309, 0.563, 9.392], [1.729, 0.897, 12.12], [10.975, 13.25, 6.404]], "Te": [[7.424, 12.705, 5.184], [0.923, 4.008, 14.151], [2.233, 10.38, 9.734], [4.943, 5.455, 0.769], [9.904, 11.709, 2.439], [1.733, 7.735, 3.048], [12.469, 6.402, 4.242], [6.757, 9.442, 12.435], [9.657, 9.368, 5.639], [3.234, 6.201, 8.249], [6.024, 9.339, 2.97]]}}, "notes_on_the_results": {"why_null": "Values of youngs_modulus_gpa, bulk_modulus_gpa and shear_modulus_gpa that aren't known to be sound are left out."}, "run_times": ["melt and quench on a learned NEP in LAMMPS, and an anneal on PET-MAD-S 1.6, 6 runs (100 atoms): 951 to 1,009 s each on 4 vCPUs (AMD EPYC).", "r²SCAN+rVV10 relaxation in our DFT code, 6 runs (100 atoms): 91 to 226 s each on 8 vCPUs (AMD EPYC).", "r²SCAN optical spectrum and HSE06 levels in our DFT code, 6 runs (100 atoms): 113 to 270 s each on 16 vCPUs (AMD EPYC, Intel Xeon)."]}